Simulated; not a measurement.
{"formula": "Sr2Zn2Ga3", "space_group": "C2/m", "property": "electric field gradients and quadrupole couplings", "method": {"name": "r²SCAN", "program": "dft", "known_error": "In our tests on 74 crystals, 83 quadrupole couplings of various elements lay typically 10% from the measured ones, and within 25% four times in five, though small ones can be far off."}, "notes": ["The gradients are for atoms at rest. Vzz is the tensor's principal value of largest size. A coupling is the size of eQVzz/h, for the isotope's tabulated quadrupole moment Q (Stone, IAEA, INDC(NDS)-0833, 2021). A site's number counts its element's sites in the structure's order."], "caution": "Some of these results are doubtful; see the notes after them.", "values": {"sites": {"Sr": {"Vzz_1e21_V_per_m2": -2.15, "asymmetry": 0.81, "isotope": "87Sr", "quadrupole_coupling_size_MHz": 15.9, "highest_NQR_line_MHz": 2.5}, "Zn": {"Vzz_1e21_V_per_m2": 4.45, "asymmetry": 0.92, "isotope": "67Zn", "quadrupole_coupling_size_MHz": 13.1, "highest_NQR_line_MHz": 3.52}, "Ga1": {"Vzz_1e21_V_per_m2": 6.1, "asymmetry": 0.66, "Vzz_axis": "along a", "isotope": "69Ga", "quadrupole_coupling_size_MHz": 25.2, "highest_NQR_line_MHz": 13.5}, "Ga2": {"Vzz_1e21_V_per_m2": 2.11, "asymmetry": 0.55, "Vzz_axis": "at 15° to its shortest bond (to Ga)", "isotope": "69Ga", "quadrupole_coupling_size_MHz": 8.73, "highest_NQR_line_MHz": 4.58}}}, "structure": {"cell": {"a": 11.922, "b": 4.265, "c": 6.793, "beta": 99.57}, "sites": [["Sr", "4i", 0.3296, 0, 0.2766], ["Zn", "4i", 0.4017, 0, 0.8113], ["Ga", "2a", 0, 0, 0], ["Ga", "4i", 0.0691, 0, 0.3769]], "relaxed_in": "r²SCAN", "starting_structure": "a calculated one from the Alexandria database"}, "ground_state": {"method": "r²SCAN", "program": "dft", "energy_above_hull_meV_per_atom": 118, "magnetic_order": "none"}, "notes_on_the_results": {"notes": ["By Löwdin's projections, Ga1's p orbital along the axis of Vzz holds 0.89 electrons, and the two across it 0.94 each on average; Ga2's p orbital along the axis of Vzz holds 0.81 electrons, and the two across it 0.88 each on average. These counts move charge from anions to cations, so they compare only between sites with like neighbours, and to about 0.03 electron. In our tests an imbalance of under 0.2 electron followed the gradient poorly.", "At Sr and Zn, a coarser mesh of k-points may change the gradient by up to a quarter, or by 0.04 × 10²¹ V/m² where it is small.", "Where the asymmetry is near 1, Vzz's sign and axis say little."]}, "run_times": {"this_property": ["r²SCAN single point with electric field gradients, 2 runs (7 atoms): 25 s (1,296 k-points) and 71 s (2,400 k-points) on 16 vCPUs (Intel Xeon).", "r²SCAN single point (7 atoms, 576 k-points): 10 s on 16 vCPUs (AMD EPYC).", "Together these used 28 vCPU-minutes."]}}